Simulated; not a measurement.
{"formula": "KGeNbO5", "space_group": "C2/c", "property": "band gap", "method": {"name": "HSE06, without phonons or spin–orbit coupling, but for the values that name the coupling", "program": "dft"}, "notes": ["HSE06's band edges were sought on its k-mesh, at points where the ground state's bands lie at or near their edges, and where its own levels pointed to a narrower gap. So a place that symmetry doesn't fix is usually taken from those bands, and is only rough.", "Coordinates of k are in the reciprocal axes of the conventional cell."], "structure": {"cell": {"a": 7.046, "b": 9.225, "c": 7.499, "beta": 115.39}, "sites": [["K", "4e", 0, 0.3294, 0.25], ["Ge", "4e", 0, 0.688, 0.25], ["Nb", "4a", 0, 0, 0], ["O", "4e", 0, 0.0542, 0.25], ["O", "8f", 0.0866, 0.2018, 0.608], ["O", "8f", 0.2035, 0.4282, 0.9019]], "relaxed_in": "r²SCAN", "starting_structure": "a calculated one from the Alexandria database"}, "values": {"band_gap_eV": 4.39, "gap_type": "indirect", "valence_top_at": "near k = (0.42, 0.01, −0.12)", "conduction_bottom_at": "Γ", "least_direct_gap_eV": 4.48, "least_direct_gap_at": "Γ", "band_gap_with_spin_orbit_eV": 4.39}, "ground_state": {"method": "r²SCAN", "program": "dft", "energy_above_hull_meV_per_atom": 20, "band_gap_eV": 3.36, "magnetic_order": "none"}, "notes_on_the_results": {"notes": ["Spin–orbit coupling doesn't change the gap in r²SCAN on this structure, and so is taken not to change HSE06's."], "on_the_method": {"known_error": "In our tests on 35 oxides of early transition metals to which it gave over 4 eV, HSE06's gap was always wider than the measured one, mostly an edge of absorption, by 1.0 eV on average."}}, "run_times": {"this_property": ["HSE06 single point with band energies (16 atoms, 24 k-points, bands at 4 k-points): 7 s on 16 vCPUs (AMD EPYC).", "r²SCAN+SOC single point with band energies (16 atoms, 45 k-points, with a search for the band edges over many further k-points): 26 s on 16 vCPUs (Intel Xeon).", "Together these used 8.8 vCPU-minutes.", "Of these, the runs added for a study of the band edges with spin–orbit coupling (methods run: r²SCAN+SOC) used 6.9 vCPU-minutes.", "A calculation may also rest on runs that weren't added for it."]}}